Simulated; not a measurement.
{"material": "amorphous Si₅₇Al₃₄Y₉ oxide", "family": "silicate glasses and oxynitrides", "design": {"base": "Si", "second": "Y", "second_percent": 9, "third": "Al", "third_percent": 34, "fourth": null, "fourth_percent": 0, "nitrogen": 0}, "nominal_atomic_percent": {"Al": 12.21, "O": 64.09, "Si": 20.47, "Y": 3.23}, "method": "One cell of this glass, which learned potentials quenched from the melt and DFT then relaxed. One cell's values scatter about the glass's. Springs kept the hot anions from pairing. So fast a quench leaves more disorder than a real glass has, and the composition may really crystallise or unmix. VASP then calculated the cells in r²SCAN+rVV10 at one k-point, without spin. A cell counts as relaxed if no force is over 0.15 eV/Å. A learned potential proposes how the ions follow a strain or a field, and directions in which it slides are pinned. That can leave one cell's modulus a fifth too high. The moduli are Voigt's averages, an upper bound. Neighbours are counted within 1.32 times the cation's usual distance to its three nearest anions, and their means are over the cations. The mean bond length averages each kind of bond's median. The formation energy is from the elements' crystals and molecules, whose runs had their own cutoff and k-meshes, with no correction. The electrons' responses are plain r²SCAN's. The spectrum is of independent electrons on a finer mesh, with the empty bands raised by HSE06's shift. Tauc's line is fitted where α is 30,000 to 200,000 per cm, and no gap is given where it ends well below the cells' lowest transitions. The index is at 633 nm, from ε∞ in a finite field, with that spectrum's dispersion.", "check_against_measurements": {"summary": "Against measurements on dense films and bulk glasses of oxides and oxynitrides, this method's mean error, and its root-mean-square error in a change, were: density 1% low and 5% (45 cases); Young's modulus 18% low and 21% (29 cases); index 1% high and 3% (34 cases); dielectric constant κ 3% low and 37% (76 cases); Tauc gap 13% low and 23% (31 cases, and 1 with no value). Over amorphous materials of all sorts, they were 1% high and 2% for 50 bond lengths, and 1% high and 13% for 53 coordination numbers. No formation energy or thermal conductivity was compared.", "properties": {"density": {"bar": "met", "least_change_taken_as_resolved": "12%"}, "Young's modulus": {"bar": "missed, with an error in a change of 21% (23% among films), against a bar of 11% and 64% for predicting no change", "least_change_taken_as_resolved": "26%"}, "refractive index": {"bar": "missed, with an error in a change of 4.1% among films, against a bar of 3.5% and 19% for predicting no change", "least_change_taken_as_resolved": "7%"}, "dielectric constant κ": {"bar": "missed, with an error in a change of 37% (45% among films), against a bar of 15% and 90% for predicting no change", "least_change_taken_as_resolved": "57%"}, "Tauc gap": {"bar": "missed, with an error in a change of 23%, against a bar of 9% and 39% for predicting no change", "least_change_taken_as_resolved": "26%"}, "mean bond length": {"bar": "missed, with an error in a change of 2.7% among films, against a bar of 2% and 22% for predicting no change", "least_change_taken_as_resolved": "4%"}, "mean coordination number": {"bar": "missed, with an error in a change of 13% (15% among films), against a bar of 10% and 69% for predicting no change", "least_change_taken_as_resolved": "17%"}}}, "atoms_in_the_cell": {"Al": 13, "O": 66, "Si": 21, "Y": 3}, "density_g_per_cm3": 2.675, "youngs_modulus_gpa": 68.513, "mean_coordination": 4.189, "mean_bond_length_angstrom": 1.744, "formation_energy_ev_per_atom": -3.05, "static_dielectric_constant": 6.12, "refractive_index": 1.561, "tauc_gap_ev": 6.455, "bulk_modulus_gpa": 44.104, "shear_modulus_gpa": 27.602, "electronic_dielectric_constant": 2.405, "hse06_gap_between_levels_at_gamma_ev": 5.52, "failures": [], "structure_from_the_learned_potential": {"cubic_cell_side_angstrom": 11.23, "positions_angstrom": {"Al": [[11.093, 7.915, 11.14], [9.862, 10.174, 9.346], [7.555, 8.585, 3.739], [3.202, 11.027, 9.255], [11.185, 2.441, 4.971], [3.573, 10.344, 0.767], [0.827, 6.831, 8.543], [10.531, 10.815, 6.247], [0.918, 10.707, 0.154], [8.563, 4.73, 9.688], [0.758, 5.076, 4.964], [0.257, 3.952, 9.154], [5.559, 6.481, 4.215]], "O": [[2.066, 0.772, 8.414], [0.166, 6.647, 10.097], [8.288, 10.648, 1.117], [0.292, 3.311, 1.111], [0.812, 2.033, 3.345], [8.418, 6.358, 10.185], [4.288, 3.08, 5.078], [9.074, 4.255, 8.124], [0.376, 0.837, 10.404], [4.984, 5.115, 3.175], [6.866, 1.353, 0.186], [4.903, 2.836, 10.742], [2.463, 10.104, 10.53], [8.783, 8.81, 9.238], [2.72, 3.717, 2.389], [9.381, 1.79, 0.743], [0.275, 8.142, 7.556], [5.677, 5.179, 0.59], [5.662, 1.21, 6.234], [8.813, 4.17, 1.384], [0.484, 4.639, 3.323], [0.535, 6.733, 5.331], [6.764, 2.479, 4.03], [10.546, 4.127, 5.702], [2.858, 5.179, 4.671], [8.83, 10.869, 5.869], [0.006, 9.459, 5.301], [9.021, 9.003, 3.009], [4.875, 1.007, 3.646], [1.555, 3.389, 5.581], [0.837, 7.862, 1.327], [4.301, 7.573, 4.438], [3.908, 10.139, 4.539], [2.333, 8.563, 5.969], [6.644, 10.289, 7.125], [2.905, 6.35, 2.235], [8.009, 4.678, 4.018], [2.527, 6.516, 8.395], [6.584, 10.182, 4.212], [6.566, 7.338, 3.004], [4.498, 5.123, 9.474], [0.227, 0.782, 5.422], [11.127, 9.532, 10.432], [2.158, 8.682, 3.364], [3.467, 8.451, 1.013], [8.938, 6.012, 6.278], [4.96, 10.189, 2.012], [4.298, 10.719, 7.962], [7.741, 8.437, 5.458], [6.789, 8.235, 11.055], [1.954, 4.175, 9.482], [6.285, 5.936, 5.656], [9.373, 8.259, 0.539], [8.81, 0.225, 9.898], [10.782, 11.037, 8.029], [6.052, 1.182, 8.855], [9.453, 2.26, 4.361], [0.073, 5.31, 7.849], [7.016, 4.008, 9.935], [3.444, 4.324, 7.235], [7.687, 3.643, 6.126], [10.849, 10.374, 1.679], [10.089, 3.951, 10.384], [0.023, 2.457, 8.301], [4.435, 0.261, 10.708], [2.112, 11.0, 1.586]], "Si": [[0.542, 1.036, 8.806], [3.06, 5.037, 8.688], [3.341, 5.045, 3.076], [7.688, 5.229, 5.628], [9.947, 4.928, 7.002], [8.377, 0.695, 0.107], [5.527, 4.319, 10.408], [5.393, 1.945, 4.842], [3.077, 3.89, 5.761], [9.964, 3.299, 0.661], [5.1, 10.643, 3.535], [8.241, 7.912, 10.441], [7.527, 9.972, 5.84], [5.586, 1.391, 10.405], [3.213, 8.679, 4.657], [8.171, 3.092, 4.673], [2.275, 7.832, 1.945], [5.631, 0.243, 7.579], [9.413, 9.601, 1.597], [0.731, 8.177, 6.023], [1.087, 3.397, 2.503]], "Y": [[5.407, 7.371, 1.065], [0.882, 10.93, 3.442], [6.868, 3.992, 2.054]]}}, "structure_relaxed_by_dft": {"cubic_cell_side_angstrom": 11.2, "positions_angstrom": {"Al": [[11.05, 7.882, 11.106], [9.834, 10.146, 9.318], [7.55, 8.534, 3.735], [3.194, 10.986, 9.232], [11.163, 2.441, 4.963], [3.557, 10.312, 0.763], [0.829, 6.82, 8.517], [10.5, 10.794, 6.234], [0.909, 10.676, 0.156], [8.547, 4.711, 9.675], [0.757, 5.072, 4.938], [0.266, 3.957, 9.139], [5.541, 6.457, 4.21]], "O": [[2.066, 0.769, 8.389], [0.153, 6.609, 10.065], [8.253, 10.629, 1.142], [0.312, 3.289, 1.092], [0.816, 2.019, 3.335], [8.382, 6.342, 10.149], [4.27, 3.067, 5.058], [9.058, 4.247, 8.11], [0.37, 0.843, 10.382], [4.975, 5.085, 3.185], [6.83, 1.351, 0.191], [4.865, 2.835, 10.7], [2.441, 10.069, 10.501], [8.757, 8.786, 9.18], [2.73, 3.691, 2.377], [9.344, 1.797, 0.749], [0.258, 8.129, 7.539], [5.655, 5.18, 0.599], [5.636, 1.182, 6.202], [8.821, 4.189, 1.392], [0.492, 4.619, 3.303], [0.537, 6.727, 5.305], [6.745, 2.478, 4.021], [10.522, 4.122, 5.68], [2.837, 5.168, 4.663], [8.809, 10.845, 5.835], [11.198, 9.446, 5.278], [9.012, 8.952, 3.0], [4.868, 1.003, 3.605], [1.547, 3.371, 5.568], [0.815, 7.821, 1.325], [4.281, 7.548, 4.418], [3.905, 10.119, 4.522], [2.324, 8.557, 5.965], [6.641, 10.253, 7.117], [2.89, 6.325, 2.233], [7.99, 4.675, 4.022], [2.531, 6.52, 8.372], [6.574, 10.139, 4.199], [6.557, 7.294, 2.995], [4.51, 5.13, 9.441], [0.239, 0.788, 5.427], [11.097, 9.497, 10.394], [2.142, 8.66, 3.361], [3.44, 8.431, 1.014], [8.919, 6.008, 6.269], [4.958, 10.133, 1.991], [4.286, 10.653, 7.948], [7.73, 8.397, 5.453], [6.752, 8.241, 11.003], [1.963, 4.179, 9.47], [6.253, 5.919, 5.659], [9.332, 8.245, 0.515], [8.782, 0.217, 9.884], [10.748, 11.019, 8.012], [6.017, 1.184, 8.824], [9.436, 2.255, 4.344], [0.094, 5.297, 7.817], [7.009, 3.977, 9.951], [3.441, 4.312, 7.221], [7.67, 3.63, 6.128], [10.823, 10.342, 1.655], [10.074, 3.946, 10.357], [0.03, 2.468, 8.278], [4.412, 0.256, 10.681], [2.104, 10.972, 1.586]], "Si": [[0.54, 1.041, 8.782], [3.067, 5.039, 8.666], [3.337, 5.024, 3.072], [7.662, 5.222, 5.631], [9.928, 4.919, 6.984], [8.339, 0.698, 0.12], [5.512, 4.313, 10.391], [5.374, 1.932, 4.816], [3.066, 3.877, 5.749], [9.95, 3.296, 0.663], [5.099, 10.608, 3.511], [8.2, 7.899, 10.388], [7.511, 9.936, 5.824], [5.556, 1.392, 10.375], [3.203, 8.663, 4.65], [8.152, 3.082, 4.67], [2.254, 7.804, 1.945], [5.609, 0.226, 7.555], [9.383, 9.572, 1.591], [0.72, 8.167, 6.004], [1.099, 3.377, 2.486]], "Y": [[5.385, 7.377, 1.055], [0.882, 10.908, 3.435], [6.874, 4.023, 2.052]]}}, "run_times": ["melt and quench on the learned potential PET-MAD-S 1.6 (with VASP's single points, to correct its pressure), 6 runs (103 atoms): 3,247 to 7,790 s each on 4 vCPUs (AMD EPYC, Intel Xeon).", "r²SCAN+rVV10 relaxation in VASP, 6 runs (103 atoms): 328 to 779 s each on 16 vCPUs (AMD EPYC, Intel Xeon).", "r²SCAN response to a field in VASP, 4 runs (103 atoms): 1,106 to 2,742 s each on 16 vCPUs (AMD EPYC).", "r²SCAN+rVV10 force constants in VASP, 4 runs (103 atoms): 347 to 808 s each on 16 vCPUs (AMD EPYC, Intel Xeon).", "r²SCAN+rVV10 elastic constants in VASP, 6 runs (103 atoms): 733 to 2,165 s each on 16 vCPUs (AMD EPYC, Intel Xeon).", "HSE06 levels in VASP, 4 runs (103 atoms): 85 to 209 s each on 16 vCPUs (AMD EPYC, Intel Xeon).", "r²SCAN optical spectrum in VASP, 4 runs (103 atoms): 322 to 644 s each on 16 vCPUs (AMD EPYC, Intel Xeon)."]}